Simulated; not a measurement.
{"material": "amorphous SiO₂/largely crystalline HfO₂ with an oxide layer of 75% Mo and 25% Dy", "family": "dipole layers between amorphous silica and largely crystalline hafnia", "design": {"dopant": "Mo", "codopant": "Dy", "share": 25}, "added_cations_1e14_per_cm2": {"Dy": 1.81, "Mo": 5.44}, "method": "Learned potentials made this structure. NEP89 quenched the two films, and PET-MAD relaxed them, and then, with every mass set to 25 u, melted the middle of the stack at 5000 K, held it at 3200 K for 4.5 ps, cooled it to 1400 K in 9 ps and then to 100 K, and relaxed it. r²SCAN in our DFT code at 500 eV (PAW, Γ point, dipole correction) then relaxed it for up to 12 steps, towards 0.12 eV/Å. Atoms tagged 0 stayed where the potentials put them, and those tagged 2 moved as one body. The undoped stacks' and crystalline oxides' values were calculated beforehand in our DFT code, with the same PAW files. A threshold shift is the vacuum step of a blank, which is the same stack with a layer of HfO₂, less this stack's. The learned potential is poor for open 4f shells, so it melted Y in place of Dy, and only the DFT relaxation tells the two apart. There Dy is trivalent, with its 4f electrons held in the core, so their levels are left out of the gap.", "check_against_measurements": "This method missed its check: for six elements, differences between mean shifts were 0.32 V off, where 0.25 was allowed and predicting no change gives 0.44. That supports a large change's direction, and not its size. The other quantities are unchecked. Measured with Dy alone, in other stacks: about −0.25 V from a 1 nm cap, of which an unknown share reached the interface (Van Elshocht et al., Journal of Vacuum Science and Technology B 27, 209, 2009). No measured shift was compared for Mo.", "limits": "There is no silicon channel, gate metal or fixed charge, and the layer was put at the interface by hand. The potentials have no explicit long-range electrostatics. PET-MAD's energies favour large dipoles more than r²SCAN's do, so it probably exaggerates differences between layers. The slab's free faces can set its gap. The melt's height is fixed by an assumed volume for each oxide, which the added thickness mostly repeats.", "note": "This is one small glass. Its step scatters from glass to glass by 0.6 to 1.2 V, depending on the layer, so only the mean of many is a prediction. A state's shares are as our DFT code divides it among the atoms, and another division would give other shares.", "caution": "Some of these results are doubtful; see the notes after them.", "zero_of_the_shifts": "The blank only adds HfO₂ to HfO₂, which should shift nothing, yet its vacuum step lies 0.26 ± 0.05 V from that of the stack with no layer, for an unknown cause. So the zero of these shifts is unsure by about that much, and those from the blank were mostly more negative than the measured ones. This layer's mean shift is negative from the blank and positive from the stack with no layer, so the calculation doesn't show which way it moves a threshold.", "threshold_shift_of_all_cells_V": {"mean": -0.153, "standard_error": 0.077, "cells": 123, "mean_from_the_stack_with_no_layer": 0.105}, "r2SCAN": {"vacuum_step_hafnia_less_silica_eV": -1.234, "slab_gap_eV": 2.594, "highest_filled_state_shares": {"O": 0.96, "Si": 0.0, "Hf": 0.03, "Dy": 0.0, "Mo": 0.01}, "lowest_empty_state_shares": {"O": 0.36, "Si": 0.0, "Hf": 0.02, "Dy": 0.0, "Mo": 0.63}, "threshold_shift_V": -0.056, "largest_force_left_eV_per_angstrom": 0.477, "dopants": {"Dy": {"effective_coordination_number": 4.75, "oxygen_bond_angstrom": 2.216, "share_of_its_oxygens_on_Si": 0.44, "share_of_its_oxygens_on_Hf": 0.0}, "Mo": {"effective_coordination_number": 3.93, "oxygen_bond_angstrom": 1.791, "share_of_its_oxygens_on_Si": 0.04, "share_of_its_oxygens_on_Hf": 0.42}}, "Si_O_Si_bridges": 45, "oxygens_on_one_Si": 5, "O_O_bonds": 0}, "structure_from_the_learned_potentials": {"cell_angstrom": [10.5, 10.5, 30.0], "elements": "O O O Si O Si Si Si Si O O O Si O O Si O O Si O Si O O Si O Si O Si O Si O O O O O Si O O Si O Si O O O O O O Si O O O O O O O Si O Si Si Si Si O Si O O O O O Si O O O O Hf O Hf Hf O O O O O O O O O Hf Hf O O O Hf O Hf O O O O Hf O Hf O O O Hf O Hf Hf O O O O Hf Hf Hf O Hf Hf O Hf O O O Hf Hf Hf O O O Hf O Hf O O O O O O O O Hf O O O O O O O O Dy O O O O Mo O Mo O Dy O O Mo Mo Mo O O O Mo O O O O O", "tags": "10100111100101111100001100001000111111010101001000010001111010110101010022122122122221112121112222212211211121221221111211112212122111212111122211111111111111111111111111111", "positions_angstrom": [[2.522, 5.466, 10.257], [8.64, 5.703, 7.352], [2.532, 9.936, 8.849], [5.654, 4.928, 6.542], [6.681, 10.021, 8.651], [6.082, 1.005, 8.91], [10.029, 6.569, 12.524], [2.566, 5.89, 11.884], [1.549, 4.787, 9.119], [6.353, 4.644, 7.988], [8.553, 8.902, 7.234], [0.998, 2.252, 12.197], [1.719, 0.686, 8.333], [9.355, 1.784, 11.09], [7.146, 5.913, 11.362], [10.316, 8.886, 10.704], [4.904, 0.88, 9.999], [0.068, 9.729, 12.002], [2.967, 1.622, 5.764], [2.766, 3.223, 5.453], [8.082, 9.222, 8.731], [2.188, 3.916, 7.822], [7.611, 7.767, 9.345], [0.406, 2.359, 10.702], [8.873, 7.211, 5.205], [7.969, 4.474, 8.199], [9.904, 9.843, 5.193], [2.728, 4.519, 6.406], [9.456, 5.085, 12.157], [0.227, 0.651, 5.734], [0.451, 7.987, 6.574], [4.494, 1.259, 5.27], [7.459, 3.331, 11.843], [9.321, 9.679, 9.666], [8.471, 4.496, 9.713], [2.576, 8.393, 9.168], [1.149, 1.38, 9.666], [6.207, 8.174, 11.51], [8.563, 2.838, 5.811], [4.409, 1.831, 12.445], [8.208, 5.837, 5.781], [7.244, 1.948, 9.553], [2.876, 1.287, 7.358], [6.797, 0.756, 11.804], [8.455, 3.114, 7.425], [5.592, 3.574, 5.677], [1.097, 6.608, 12.226], [9.53, 8.482, 6.02], [0.432, 0.506, 7.349], [6.58, 5.996, 5.734], [1.726, 0.815, 5.072], [1.116, 8.229, 9.978], [4.114, 5.325, 6.668], [0.811, 6.047, 8.36], [7.326, 1.817, 5.396], [7.462, 7.401, 10.888], [4.408, 9.756, 12.041], [5.1, 0.685, 11.631], [4.555, 8.247, 11.464], [1.43, 6.865, 7.108], [7.704, 1.91, 11.096], [1.761, 5.754, 5.957], [8.154, 4.666, 11.292], [0.544, 3.806, 9.964], [8.563, 4.352, 5.125], [3.725, 7.047, 12.179], [5.712, 1.647, 7.509], [3.957, 8.146, 9.956], [5.797, 2.002, 5.938], [9.223, 7.585, 11.28], [2.737, 7.598, 7.739], [9.898, 2.016, 5.43], [8.257, 3.053, 23.115], [9.731, 10.052, 24.5], [1.804, 10.166, 19.452], [9.733, 3.052, 24.5], [1.894, 8.302, 23.396], [6.857, 8.313, 21.184], [0.527, 4.8, 24.867], [3.007, 6.552, 23.112], [7.561, 6.494, 15.548], [5.728, 6.554, 22.918], [8.586, 1.304, 24.928], [3.334, 4.802, 24.926], [8.255, 6.555, 23.116], [5.875, 0.353, 15.976], [5.693, 2.991, 20.733], [2.836, 8.34, 19.542], [0.526, 8.303, 24.87], [6.759, 6.559, 19.22], [5.727, 10.052, 22.919], [5.582, 9.99, 20.791], [4.064, 6.736, 19.191], [0.384, 6.412, 20.837], [0.48, 3.052, 22.912], [5.775, 1.302, 24.875], [3.009, 3.052, 23.111], [8.586, 8.304, 24.928], [4.481, 3.051, 24.502], [4.431, 4.664, 20.59], [7.144, 1.304, 23.404], [3.333, 1.303, 24.925], [1.579, 6.66, 19.263], [6.962, 1.204, 21.224], [7.146, 4.803, 23.402], [3.652, 1.097, 17.373], [5.401, 6.565, 20.745], [0.401, 10.228, 20.845], [0.478, 10.051, 22.913], [6.841, 4.872, 21.293], [0.478, 6.553, 22.913], [8.587, 4.805, 24.927], [7.945, 8.321, 19.176], [7.142, 8.304, 23.405], [1.896, 4.801, 23.396], [1.711, 1.331, 21.298], [2.906, 5.019, 19.181], [3.18, 1.24, 19.49], [2.735, 8.858, 17.41], [4.478, 10.052, 24.503], [1.362, 8.31, 21.219], [8.855, 7.936, 17.445], [9.759, 4.608, 20.692], [8.091, 5.05, 19.634], [1.895, 1.303, 23.396], [9.731, 6.553, 24.499], [5.613, 8.51, 17.121], [5.775, 4.802, 24.872], [9.347, 9.743, 19.72], [4.478, 6.551, 24.502], [5.73, 3.052, 22.918], [8.27, 1.202, 19.503], [8.311, 1.402, 14.441], [7.39, 3.081, 19.534], [3.333, 8.302, 24.924], [4.241, 8.349, 21.093], [0.526, 1.303, 24.867], [9.712, 1.456, 20.915], [1.713, 4.833, 21.21], [0.524, 8.6, 15.51], [0.567, 3.019, 20.688], [3.006, 10.053, 23.112], [8.255, 10.053, 23.115], [5.774, 8.302, 24.877], [8.715, 4.704, 17.763], [4.322, 9.86, 19.074], [4.056, 4.511, 17.58], [10.342, 2.982, 15.807], [1.505, 0.612, 14.525], [2.816, 2.632, 13.504], [2.227, 3.014, 19.456], [1.304, 4.567, 17.713], [2.786, 4.628, 12.798], [4.854, 2.45, 18.952], [4.581, 2.894, 16.991], [8.275, 9.393, 15.397], [9.076, 7.175, 15.758], [0.753, 0.276, 17.11], [10.214, 0.82, 13.352], [6.904, 10.12, 19.202], [9.479, 7.28, 13.809], [7.666, 0.465, 15.81], [10.263, 3.844, 17.288], [4.448, 9.737, 16.955], [4.421, 1.227, 21.061], [10.119, 2.64, 18.715], [6.206, 2.977, 16.524], [1.596, 9.878, 15.958], [3.583, 9.675, 15.368], [3.642, 2.852, 15.48], [10.132, 5.836, 16.048], [9.144, 6.946, 20.084], [8.33, 1.002, 17.367]]}, "structure_after_r2SCAN": {"cell_angstrom": [10.5, 10.5, 30.0], "elements": "O O O Si O Si Si Si Si O O O Si O O Si O O Si O Si O O Si O Si O Si O Si O O O O O Si O O Si O Si O O O O O O Si O O O O O O O Si O Si Si Si Si O Si O O O O O Si O O O O Hf O Hf Hf O O O O O O O O O Hf Hf O O O Hf O Hf O O O O Hf O Hf O O O Hf O Hf Hf O O O O Hf Hf Hf O Hf Hf O Hf O O O Hf Hf Hf O O O Hf O Hf O O O O O O O O Hf O O O O O O O O Dy O O O O Mo O Mo O Dy O O Mo Mo Mo O O O Mo O O O O O", "tags": "10100111100101111100001100001000111111010101001000010001111010110101010022122122122221112121112222212211211121221221111211112212122111212111122211111111111111111111111111111", "positions_angstrom": [[2.642, 5.49, 10.177], [8.64, 5.703, 7.352], [2.537, 9.946, 8.853], [5.654, 4.928, 6.542], [6.681, 10.021, 8.651], [6.138, 1.03, 8.918], [10.138, 6.553, 12.402], [2.684, 5.897, 11.802], [1.587, 4.8, 9.118], [6.353, 4.644, 7.988], [8.553, 8.902, 7.234], [1.21, 2.229, 12.2], [1.719, 0.686, 8.333], [9.474, 1.81, 11.127], [7.171, 5.908, 11.354], [10.36, 8.876, 10.644], [4.97, 0.96, 10.02], [0.204, 9.677, 11.94], [2.967, 1.622, 5.764], [2.766, 3.223, 5.453], [8.082, 9.222, 8.731], [2.188, 3.916, 7.822], [7.643, 7.75, 9.328], [0.519, 2.376, 10.757], [8.873, 7.211, 5.205], [7.969, 4.474, 8.199], [9.904, 9.843, 5.193], [2.728, 4.519, 6.406], [9.478, 5.099, 12.14], [0.227, 0.651, 5.734], [0.451, 7.987, 6.574], [4.494, 1.259, 5.27], [7.501, 3.314, 11.814], [9.324, 9.679, 9.665], [8.5, 4.507, 9.701], [2.611, 8.402, 9.15], [1.182, 1.413, 9.649], [6.263, 8.192, 11.486], [8.563, 2.838, 5.811], [4.539, 1.897, 12.48], [8.208, 5.837, 5.781], [7.363, 1.899, 9.555], [2.876, 1.287, 7.358], [6.886, 0.746, 11.814], [8.455, 3.114, 7.425], [5.592, 3.574, 5.677], [1.183, 6.567, 12.075], [9.53, 8.482, 6.02], [0.432, 0.506, 7.349], [6.58, 5.996, 5.734], [1.726, 0.815, 5.072], [1.128, 8.197, 9.902], [4.114, 5.325, 6.668], [0.811, 6.047, 8.36], [7.326, 1.817, 5.396], [7.493, 7.387, 10.868], [4.475, 9.801, 12.013], [5.183, 0.737, 11.648], [4.612, 8.302, 11.429], [1.43, 6.865, 7.108], [7.825, 1.884, 11.111], [1.761, 5.754, 5.957], [8.176, 4.654, 11.279], [0.625, 3.843, 10.034], [8.563, 4.352, 5.125], [3.789, 7.092, 12.131], [5.712, 1.647, 7.509], [4.006, 8.193, 9.924], [5.797, 2.002, 5.938], [9.264, 7.579, 11.259], [2.737, 7.598, 7.739], [9.898, 2.016, 5.43], [9.432, 3.107, 22.842], [10.906, 10.106, 24.226], [2.97, 10.223, 19.209], [10.908, 3.106, 24.226], [3.068, 8.356, 23.123], [8.038, 8.369, 20.899], [1.702, 4.854, 24.594], [4.182, 6.606, 22.839], [8.546, 5.997, 15.757], [6.903, 6.608, 22.645], [9.761, 1.358, 24.655], [4.509, 4.856, 24.653], [9.43, 6.609, 22.842], [6.77, 0.451, 15.864], [6.845, 3.036, 20.441], [3.973, 8.383, 19.256], [1.701, 8.357, 24.597], [7.935, 6.612, 18.942], [6.902, 10.106, 22.645], [6.731, 10.044, 20.502], [5.237, 6.791, 18.928], [1.554, 6.461, 20.573], [1.655, 3.106, 22.638], [6.95, 1.356, 24.602], [4.184, 3.106, 22.838], [9.761, 8.358, 24.655], [5.656, 3.105, 24.229], [5.614, 4.721, 20.319], [8.319, 1.358, 23.13], [4.508, 1.357, 24.652], [2.741, 6.696, 18.998], [8.129, 1.235, 20.95], [8.32, 4.857, 23.128], [4.564, 1.245, 17.116], [6.584, 6.624, 20.469], [1.565, 10.287, 20.579], [1.652, 10.105, 22.639], [8.014, 4.95, 21.022], [1.653, 6.607, 22.64], [9.762, 4.859, 24.654], [9.113, 8.379, 18.924], [8.317, 8.358, 23.132], [3.071, 4.855, 23.123], [2.884, 1.388, 21.027], [4.085, 5.082, 18.93], [4.325, 1.303, 19.225], [3.72, 8.843, 17.166], [5.652, 10.106, 24.229], [2.528, 8.358, 20.944], [9.794, 8.021, 17.06], [10.934, 4.652, 20.436], [9.27, 5.096, 19.386], [3.07, 1.357, 23.122], [10.906, 6.607, 24.226], [6.458, 8.47, 16.6], [6.95, 4.856, 24.599], [10.497, 9.799, 19.465], [5.653, 6.605, 24.229], [6.905, 3.106, 22.644], [9.41, 1.235, 19.273], [8.995, 2.027, 14.266], [8.567, 3.136, 19.316], [4.508, 8.356, 24.651], [5.418, 8.428, 20.793], [1.701, 1.357, 24.594], [10.89, 1.525, 20.633], [2.889, 4.899, 20.95], [1.466, 8.394, 15.205], [1.751, 3.079, 20.435], [4.18, 10.107, 22.839], [9.43, 10.107, 22.842], [6.949, 8.356, 24.604], [9.967, 4.67, 17.563], [5.463, 9.929, 18.714], [5.191, 4.542, 17.314], [11.68, 2.975, 15.511], [2.114, 0.509, 14.362], [3.008, 2.744, 13.62], [3.417, 3.102, 19.226], [2.496, 4.64, 17.411], [2.918, 4.664, 12.741], [6.011, 2.486, 18.667], [5.555, 2.916, 16.658], [9.359, 10.162, 15.091], [9.94, 6.906, 15.607], [1.558, -0.016, 16.951], [10.644, 0.686, 13.418], [8.057, 10.159, 18.905], [9.764, 7.3, 13.759], [8.47, 1.076, 15.663], [11.507, 3.85, 17.016], [5.371, 9.761, 16.629], [5.595, 1.26, 20.788], [11.451, 2.658, 18.414], [7.211, 2.958, 16.157], [2.42, 9.74, 15.705], [4.411, 9.805, 15.104], [4.596, 2.996, 15.19], [11.226, 5.744, 15.721], [10.344, 6.987, 19.75], [9.322, 1.457, 17.179]]}, "notes_on_the_results": {"known_limit": "Where our DFT code holds a lanthanide's 4f shell in the core, it uses pslibrary's PAW files with an added f projector. That projector was set by agreement with VASP, so a repeat in VASP isn't wholly independent. "}, "run_times": ["melt and quench of 2 cells with the learned potential PET-MAD, 64 runs (173 atoms): 3,286 to 8,444 s each on 4 vCPUs (AMD EPYC, Intel Xeon).", "r²SCAN relaxation in our DFT code, 126 runs (173 atoms): 131 to 970 s each on 16 vCPUs (AMD EPYC, Intel Xeon).", "HSE06 single point in our DFT code, 4 runs (173 atoms): 811 to 1,374 s each on 16 vCPUs (AMD EPYC, Intel Xeon)."]}